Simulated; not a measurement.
{"series": "Gases splitting across B–O in borophosphosilicate glass with three B and two P to 14 Si", "what_changes": "the gas", "about": "These values are gathered from the members' own records, and the series may have further members that aren't given here. A pair of members is compared in the methods that have both. The methods disagree on it if two put it in opposite orders, each by more than any stated margin, and it's otherwise too close to tell if one is within that margin. Signs are counted likewise. A percentage is null where the mean size is within the margin. Agreement between methods doesn't show that they're right.", "quantities": [{"quantity": "the lowest top over the free gas, in eV", "methods_and_checks": ["Plane-wave PAW DFT in VASP 6.6.1, at Γ, in periodic amorphous cells with no surface, which a learned potential quenched or annealed and DFT relaxed. The learned potential PET-MAD searched the bonds, and r²SCAN+rVV10 repeated a few. The other methods are single points at its structures. A molecule H–Y splits across a bond M–X, to give M–Y and X–H. It reacts, with no second one to help it, and energies have no zero-point term. A top is a path's highest saddle, and its barrier counts from the lowest minimum found before it, inside the film. A lowest value is among the few bonds that DFT repeated, and a typical one is a mean over about three near the potential's median. Energies over the free gas include the strain of making room in a cell of fixed volume, which a surface would spare, and which can outweigh the bonds' own energies in a dense film or for a large molecule. At a metal, Y usually ends among several cations, of which M is only one and needn't be the nearest, so a film's different bonds can give much the same products. In a silicate X may have no second Si, so that the reaction there cuts no bridge between two Si. These reactions missed our thin check against measurements: the lowest energies of reaction were about 1.1 eV (530%) too low, the measured ones lay between our lowest and typical ones, and one of three orders was wrong. In small molecules all four functionals put such tops about 0.2 eV (15%) under CCSD(T)'s, so their agreement doesn't bound the error. A typical value is also unsure by about 0.2 eV (11 to 27%), from the choice of bonds. In films with a metal, a harder search moved values by up to 0.4 eV (about half their size), and a large molecule's typical ones by far more."], "members": [{"member": "H₂", "note": "M and X stay bonded.", "r²SCAN+rVV10": 0.85, "r²SCAN": 0.95, "rev-vdW-DF2": 0.87, "PBE0-D3(BJ)": 0.83}, {"member": "NH₃", "r²SCAN+rVV10": 0.05, "r²SCAN": 0.31, "rev-vdW-DF2": 0.1, "PBE0-D3(BJ)": 0.12}, {"member": "H₂O", "r²SCAN+rVV10": 0.24, "r²SCAN": 0.46, "rev-vdW-DF2": 0.32, "PBE0-D3(BJ)": 0.34}, {"member": "CH₃OH", "r²SCAN+rVV10": 0.3, "r²SCAN": 0.67, "rev-vdW-DF2": 0.31, "PBE0-D3(BJ)": 0.4}, {"member": "HF", "note": "Of the 7 bonds studied, the molecule splits at another bond first at 1. M and X stay bonded.", "r²SCAN+rVV10": 0.51, "r²SCAN": 0.66, "rev-vdW-DF2": 0.6, "PBE0-D3(BJ)": 0.67}, {"member": "H₂S", "note": "M and X stay bonded. The path's stretches weren't all joined by saddles' own descents, so it may have a further hump.", "r²SCAN+rVV10": 1.0, "r²SCAN": 1.32, "rev-vdW-DF2": 0.99, "PBE0-D3(BJ)": 1.0}, {"member": "HCl", "note": "M and X stay bonded.", "r²SCAN+rVV10": 0.7, "r²SCAN": 0.98, "rev-vdW-DF2": 0.77, "PBE0-D3(BJ)": 0.78}, {"member": "HBr", "note": "M and X stay bonded.", "r²SCAN+rVV10": 0.64, "r²SCAN": 0.96, "rev-vdW-DF2": 0.7, "PBE0-D3(BJ)": 0.69}], "agreement": {"margin": 0.1, "all methods": {"on_each_member's_sign": {"agree": 7, "disagree": 0, "too_close_to_tell": 1}, "on_each_pair's_order": {"agree": 22, "disagree": 0, "too_close_to_tell": 6}}, "r²SCAN against r²SCAN+rVV10": {"on_each_member's_sign": {"agree": 7, "disagree": 0, "too_close_to_tell": 1}, "on_each_pair's_order": {"agree": 23, "disagree": 0, "too_close_to_tell": 5}, "mean_difference": 0.253, "mean_absolute_difference_as_percent_of_the_mean_size": 47.1, "mean_absolute_difference_in_changes_between_members_as_percent_of_their_mean_size": 27.7}, "rev-vdW-DF2 against r²SCAN+rVV10": {"on_each_member's_sign": {"agree": 7, "disagree": 0, "too_close_to_tell": 1}, "on_each_pair's_order": {"agree": 24, "disagree": 0, "too_close_to_tell": 4}, "mean_difference": 0.0462, "mean_absolute_difference_as_percent_of_the_mean_size": 9.1, "mean_absolute_difference_in_changes_between_members_as_percent_of_their_mean_size": 11.0}, "PBE0-D3(BJ) against r²SCAN+rVV10": {"on_each_member's_sign": {"agree": 7, "disagree": 0, "too_close_to_tell": 1}, "on_each_pair's_order": {"agree": 24, "disagree": 0, "too_close_to_tell": 4}, "mean_difference": 0.0675, "mean_absolute_difference_as_percent_of_the_mean_size": 13.5, "mean_absolute_difference_in_changes_between_members_as_percent_of_their_mean_size": 17.4}}}, {"quantity": "the barrier at the bond with the lowest top, in eV", "methods_and_checks": ["Plane-wave PAW DFT in VASP 6.6.1, at Γ, in periodic amorphous cells with no surface, which a learned potential quenched or annealed and DFT relaxed. The learned potential PET-MAD searched the bonds, and r²SCAN+rVV10 repeated a few. The other methods are single points at its structures. A molecule H–Y splits across a bond M–X, to give M–Y and X–H. It reacts, with no second one to help it, and energies have no zero-point term. A top is a path's highest saddle, and its barrier counts from the lowest minimum found before it, inside the film. A lowest value is among the few bonds that DFT repeated, and a typical one is a mean over about three near the potential's median. Energies over the free gas include the strain of making room in a cell of fixed volume, which a surface would spare, and which can outweigh the bonds' own energies in a dense film or for a large molecule. At a metal, Y usually ends among several cations, of which M is only one and needn't be the nearest, so a film's different bonds can give much the same products. In a silicate X may have no second Si, so that the reaction there cuts no bridge between two Si. These reactions missed our thin check against measurements: the lowest energies of reaction were about 1.1 eV (530%) too low, the measured ones lay between our lowest and typical ones, and one of three orders was wrong. In small molecules all four functionals put such tops about 0.2 eV (15%) under CCSD(T)'s, so their agreement doesn't bound the error. A typical value is also unsure by about 0.2 eV (11 to 27%), from the choice of bonds. In films with a metal, a harder search moved values by up to 0.4 eV (about half their size), and a large molecule's typical ones by far more."], "members": [{"member": "H₂", "note": "M and X stay bonded.", "r²SCAN+rVV10": 0.72, "r²SCAN": 0.71, "rev-vdW-DF2": 0.67, "PBE0-D3(BJ)": 0.69}, {"member": "NH₃", "r²SCAN+rVV10": 1.01, "r²SCAN": 1.0, "rev-vdW-DF2": 1.03, "PBE0-D3(BJ)": 1.01}, {"member": "H₂O", "r²SCAN+rVV10": 0.96, "r²SCAN": 0.96, "rev-vdW-DF2": 0.91, "PBE0-D3(BJ)": 0.99}, {"member": "CH₃OH", "r²SCAN+rVV10": 0.98, "r²SCAN": 0.98, "rev-vdW-DF2": 0.91, "PBE0-D3(BJ)": 0.99}, {"member": "HF", "note": "Of the 7 bonds studied, the molecule splits at another bond first at 1. M and X stay bonded.", "r²SCAN+rVV10": 1.01, "r²SCAN": 1.0, "rev-vdW-DF2": 0.95, "PBE0-D3(BJ)": 1.0}, {"member": "H₂S", "note": "M and X stay bonded. The path's stretches weren't all joined by saddles' own descents, so it may have a further hump.", "r²SCAN+rVV10": 1.5, "r²SCAN": 1.5, "rev-vdW-DF2": 1.45, "PBE0-D3(BJ)": 1.51}, {"member": "HCl", "note": "M and X stay bonded.", "r²SCAN+rVV10": 0.95, "r²SCAN": 0.95, "rev-vdW-DF2": 0.93, "PBE0-D3(BJ)": 0.98}, {"member": "HBr", "note": "M and X stay bonded.", "r²SCAN+rVV10": 1.18, "r²SCAN": 1.19, "rev-vdW-DF2": 1.14, "PBE0-D3(BJ)": 1.21}], "agreement": {"margin": 0.1, "all methods": {"on_each_member's_sign": {"agree": 8, "disagree": 0}, "on_each_pair's_order": {"agree": 18, "disagree": 0, "too_close_to_tell": 10}}, "r²SCAN against r²SCAN+rVV10": {"on_each_member's_sign": {"agree": 8, "disagree": 0}, "on_each_pair's_order": {"agree": 18, "disagree": 0, "too_close_to_tell": 10}, "mean_difference": -0.0025, "mean_absolute_difference_as_percent_of_the_mean_size": 0.5, "mean_absolute_difference_in_changes_between_members_as_percent_of_their_mean_size": 3.2}, "rev-vdW-DF2 against r²SCAN+rVV10": {"on_each_member's_sign": {"agree": 8, "disagree": 0}, "on_each_pair's_order": {"agree": 18, "disagree": 0, "too_close_to_tell": 10}, "mean_difference": -0.04, "mean_absolute_difference_as_percent_of_the_mean_size": 4.3, "mean_absolute_difference_in_changes_between_members_as_percent_of_their_mean_size": 12.7}, "PBE0-D3(BJ) against r²SCAN+rVV10": {"on_each_member's_sign": {"agree": 8, "disagree": 0}, "on_each_pair's_order": {"agree": 18, "disagree": 0, "too_close_to_tell": 10}, "mean_difference": 0.00875, "mean_absolute_difference_as_percent_of_the_mean_size": 1.8, "mean_absolute_difference_in_changes_between_members_as_percent_of_their_mean_size": 10.5}}}, {"quantity": "the lowest energy of reaction, in eV", "methods_and_checks": ["Plane-wave PAW DFT in VASP 6.6.1, at Γ, in periodic amorphous cells with no surface, which a learned potential quenched or annealed and DFT relaxed. The learned potential PET-MAD searched the bonds, and r²SCAN+rVV10 repeated a few. The other methods are single points at its structures. A molecule H–Y splits across a bond M–X, to give M–Y and X–H. It reacts, with no second one to help it, and energies have no zero-point term. A top is a path's highest saddle, and its barrier counts from the lowest minimum found before it, inside the film. A lowest value is among the few bonds that DFT repeated, and a typical one is a mean over about three near the potential's median. Energies over the free gas include the strain of making room in a cell of fixed volume, which a surface would spare, and which can outweigh the bonds' own energies in a dense film or for a large molecule. At a metal, Y usually ends among several cations, of which M is only one and needn't be the nearest, so a film's different bonds can give much the same products. In a silicate X may have no second Si, so that the reaction there cuts no bridge between two Si. These reactions missed our thin check against measurements: the lowest energies of reaction were about 1.1 eV (530%) too low, the measured ones lay between our lowest and typical ones, and one of three orders was wrong. In small molecules all four functionals put such tops about 0.2 eV (15%) under CCSD(T)'s, so their agreement doesn't bound the error. A typical value is also unsure by about 0.2 eV (11 to 27%), from the choice of bonds. In films with a metal, a harder search moved values by up to 0.4 eV (about half their size), and a large molecule's typical ones by far more."], "members": [{"member": "H₂", "r²SCAN+rVV10": 0.38, "r²SCAN": 0.48, "rev-vdW-DF2": 0.42, "PBE0-D3(BJ)": 0.32}, {"member": "NH₃", "r²SCAN+rVV10": -0.76, "r²SCAN": -0.52, "rev-vdW-DF2": -0.68, "PBE0-D3(BJ)": -0.75}, {"member": "H₂O", "r²SCAN+rVV10": -0.92, "r²SCAN": -0.73, "rev-vdW-DF2": -0.8, "PBE0-D3(BJ)": -0.85}, {"member": "CH₃OH", "r²SCAN+rVV10": -0.95, "r²SCAN": -0.55, "rev-vdW-DF2": -0.77, "PBE0-D3(BJ)": -0.9}, {"member": "HF", "note": "M and X stay bonded.", "r²SCAN+rVV10": -1.16, "r²SCAN": -1.0, "rev-vdW-DF2": -1.05, "PBE0-D3(BJ)": -1.04}, {"member": "H₂S", "r²SCAN+rVV10": -0.11, "r²SCAN": 0.22, "rev-vdW-DF2": -0.03, "PBE0-D3(BJ)": -0.13}, {"member": "HCl", "note": "M and X stay bonded.", "r²SCAN+rVV10": -0.51, "r²SCAN": -0.21, "rev-vdW-DF2": -0.42, "PBE0-D3(BJ)": -0.49}, {"member": "HBr", "note": "M and X stay bonded.", "r²SCAN+rVV10": -0.33, "r²SCAN": 0.03, "rev-vdW-DF2": -0.21, "PBE0-D3(BJ)": -0.36}], "agreement": {"margin": 0.1, "all methods": {"on_each_member's_sign": {"agree": 6, "disagree": 1, "too_close_to_tell": 1}, "on_each_pair's_order": {"agree": 25, "disagree": 0, "too_close_to_tell": 3}}, "r²SCAN against r²SCAN+rVV10": {"on_each_member's_sign": {"agree": 6, "disagree": 1, "too_close_to_tell": 1}, "on_each_pair's_order": {"agree": 26, "disagree": 0, "too_close_to_tell": 2}, "mean_difference": 0.26, "mean_absolute_difference_as_percent_of_the_mean_size": 40.6, "mean_absolute_difference_in_changes_between_members_as_percent_of_their_mean_size": 21.1}, "rev-vdW-DF2 against r²SCAN+rVV10": {"on_each_member's_sign": {"agree": 7, "disagree": 0, "too_close_to_tell": 1}, "on_each_pair's_order": {"agree": 26, "disagree": 0, "too_close_to_tell": 2}, "mean_difference": 0.102, "mean_absolute_difference_as_percent_of_the_mean_size": 16.0, "mean_absolute_difference_in_changes_between_members_as_percent_of_their_mean_size": 7.8}, "PBE0-D3(BJ) against r²SCAN+rVV10": {"on_each_member's_sign": {"agree": 8, "disagree": 0}, "on_each_pair's_order": {"agree": 26, "disagree": 0, "too_close_to_tell": 2}, "mean_difference": 0.02, "mean_absolute_difference_as_percent_of_the_mean_size": 7.4, "mean_absolute_difference_in_changes_between_members_as_percent_of_their_mean_size": 11.6}}}, {"quantity": "a typical top over the free gas, in eV", "methods_and_checks": ["Plane-wave PAW DFT in VASP 6.6.1, at Γ, in periodic amorphous cells with no surface, which a learned potential quenched or annealed and DFT relaxed. The learned potential PET-MAD searched the bonds, and r²SCAN+rVV10 repeated a few. The other methods are single points at its structures. A molecule H–Y splits across a bond M–X, to give M–Y and X–H. It reacts, with no second one to help it, and energies have no zero-point term. A top is a path's highest saddle, and its barrier counts from the lowest minimum found before it, inside the film. A lowest value is among the few bonds that DFT repeated, and a typical one is a mean over about three near the potential's median. Energies over the free gas include the strain of making room in a cell of fixed volume, which a surface would spare, and which can outweigh the bonds' own energies in a dense film or for a large molecule. At a metal, Y usually ends among several cations, of which M is only one and needn't be the nearest, so a film's different bonds can give much the same products. In a silicate X may have no second Si, so that the reaction there cuts no bridge between two Si. These reactions missed our thin check against measurements: the lowest energies of reaction were about 1.1 eV (530%) too low, the measured ones lay between our lowest and typical ones, and one of three orders was wrong. In small molecules all four functionals put such tops about 0.2 eV (15%) under CCSD(T)'s, so their agreement doesn't bound the error. A typical value is also unsure by about 0.2 eV (11 to 27%), from the choice of bonds. In films with a metal, a harder search moved values by up to 0.4 eV (about half their size), and a large molecule's typical ones by far more."], "members": [{"member": "H₂", "note": "It's over 3 bonds. M and X stay bonded at 1 of them.", "r²SCAN+rVV10": 2.12, "r²SCAN": 2.22, "rev-vdW-DF2": 2.08, "PBE0-D3(BJ)": 2.08}, {"member": "NH₃", "note": "It's over 3 bonds.", "r²SCAN+rVV10": 0.95, "r²SCAN": 1.2, "rev-vdW-DF2": 0.96, "PBE0-D3(BJ)": 0.98}, {"member": "H₂O", "note": "It's over 3 bonds.", "r²SCAN+rVV10": 0.77, "r²SCAN": 0.97, "rev-vdW-DF2": 0.81, "PBE0-D3(BJ)": 0.88}, {"member": "CH₃OH", "note": "It's over 3 bonds. M and X stay bonded at 1 of them. A doubt at one of them: It isn't known whether the film goes back to what it was once the gas is taken away.", "r²SCAN+rVV10": 1.19, "r²SCAN": 1.61, "rev-vdW-DF2": 1.29, "PBE0-D3(BJ)": 1.32}, {"member": "HF", "note": "It's over 3 bonds. M and X stay bonded at 2 of them.", "r²SCAN+rVV10": 0.8, "r²SCAN": 0.95, "rev-vdW-DF2": 0.84, "PBE0-D3(BJ)": 0.96}, {"member": "H₂S", "note": "It's over 3 bonds. M and X stay bonded at 1 of them.", "r²SCAN+rVV10": 1.81, "r²SCAN": 2.16, "rev-vdW-DF2": 1.83, "PBE0-D3(BJ)": 1.86}, {"member": "HCl", "note": "It's over 3 bonds. M and X stay bonded at 1 of them.", "r²SCAN+rVV10": 1.32, "r²SCAN": 1.62, "rev-vdW-DF2": 1.42, "PBE0-D3(BJ)": 1.46}, {"member": "HBr", "note": "It's over 3 bonds. M and X stay bonded at 1 of them. A doubt at one of them: The path's stretches weren't all joined by saddles' own descents, so it may have a further hump.", "r²SCAN+rVV10": 1.4, "r²SCAN": 1.75, "rev-vdW-DF2": 1.49, "PBE0-D3(BJ)": 1.5}], "agreement": {"margin": 0.1, "all methods": {"on_each_member's_sign": {"agree": 8, "disagree": 0}, "on_each_pair's_order": {"agree": 22, "disagree": 0, "too_close_to_tell": 6}}, "r²SCAN against r²SCAN+rVV10": {"on_each_member's_sign": {"agree": 8, "disagree": 0}, "on_each_pair's_order": {"agree": 24, "disagree": 0, "too_close_to_tell": 4}, "mean_difference": 0.265, "mean_absolute_difference_as_percent_of_the_mean_size": 20.5, "mean_absolute_difference_in_changes_between_members_as_percent_of_their_mean_size": 23.4}, "rev-vdW-DF2 against r²SCAN+rVV10": {"on_each_member's_sign": {"agree": 8, "disagree": 0}, "on_each_pair's_order": {"agree": 26, "disagree": 0, "too_close_to_tell": 2}, "mean_difference": 0.045, "mean_absolute_difference_as_percent_of_the_mean_size": 4.2, "mean_absolute_difference_in_changes_between_members_as_percent_of_their_mean_size": 10.3}, "PBE0-D3(BJ) against r²SCAN+rVV10": {"on_each_member's_sign": {"agree": 8, "disagree": 0}, "on_each_pair's_order": {"agree": 24, "disagree": 0, "too_close_to_tell": 4}, "mean_difference": 0.085, "mean_absolute_difference_as_percent_of_the_mean_size": 7.3, "mean_absolute_difference_in_changes_between_members_as_percent_of_their_mean_size": 13.8}}}, {"quantity": "a typical barrier, in eV", "methods_and_checks": ["Plane-wave PAW DFT in VASP 6.6.1, at Γ, in periodic amorphous cells with no surface, which a learned potential quenched or annealed and DFT relaxed. The learned potential PET-MAD searched the bonds, and r²SCAN+rVV10 repeated a few. The other methods are single points at its structures. A molecule H–Y splits across a bond M–X, to give M–Y and X–H. It reacts, with no second one to help it, and energies have no zero-point term. A top is a path's highest saddle, and its barrier counts from the lowest minimum found before it, inside the film. A lowest value is among the few bonds that DFT repeated, and a typical one is a mean over about three near the potential's median. Energies over the free gas include the strain of making room in a cell of fixed volume, which a surface would spare, and which can outweigh the bonds' own energies in a dense film or for a large molecule. At a metal, Y usually ends among several cations, of which M is only one and needn't be the nearest, so a film's different bonds can give much the same products. In a silicate X may have no second Si, so that the reaction there cuts no bridge between two Si. These reactions missed our thin check against measurements: the lowest energies of reaction were about 1.1 eV (530%) too low, the measured ones lay between our lowest and typical ones, and one of three orders was wrong. In small molecules all four functionals put such tops about 0.2 eV (15%) under CCSD(T)'s, so their agreement doesn't bound the error. A typical value is also unsure by about 0.2 eV (11 to 27%), from the choice of bonds. In films with a metal, a harder search moved values by up to 0.4 eV (about half their size), and a large molecule's typical ones by far more."], "members": [{"member": "H₂", "note": "It's over 3 bonds. M and X stay bonded at 1 of them.", "r²SCAN+rVV10": 2.22, "r²SCAN": 2.23, "rev-vdW-DF2": 2.16, "PBE0-D3(BJ)": 2.19}, {"member": "NH₃", "note": "It's over 3 bonds.", "r²SCAN+rVV10": 1.75, "r²SCAN": 1.74, "rev-vdW-DF2": 1.71, "PBE0-D3(BJ)": 1.76}, {"member": "H₂O", "note": "It's over 3 bonds.", "r²SCAN+rVV10": 1.33, "r²SCAN": 1.33, "rev-vdW-DF2": 1.27, "PBE0-D3(BJ)": 1.32}, {"member": "CH₃OH", "note": "It's over 3 bonds. M and X stay bonded at 1 of them. A doubt at one of them: It isn't known whether the film goes back to what it was once the gas is taken away.", "r²SCAN+rVV10": 1.62, "r²SCAN": 1.64, "rev-vdW-DF2": 1.55, "PBE0-D3(BJ)": 1.66}, {"member": "HF", "note": "It's over 3 bonds. M and X stay bonded at 2 of them.", "r²SCAN+rVV10": 1.34, "r²SCAN": 1.36, "rev-vdW-DF2": 1.29, "PBE0-D3(BJ)": 1.4}, {"member": "H₂S", "note": "It's over 3 bonds. M and X stay bonded at 1 of them.", "r²SCAN+rVV10": 1.89, "r²SCAN": 1.91, "rev-vdW-DF2": 1.81, "PBE0-D3(BJ)": 1.94}, {"member": "HCl", "note": "It's over 3 bonds. M and X stay bonded at 1 of them.", "r²SCAN+rVV10": 1.51, "r²SCAN": 1.53, "rev-vdW-DF2": 1.51, "PBE0-D3(BJ)": 1.59}, {"member": "HBr", "note": "It's over 3 bonds. M and X stay bonded at 1 of them. A doubt at one of them: The path's stretches weren't all joined by saddles' own descents, so it may have a further hump.", "r²SCAN+rVV10": 1.41, "r²SCAN": 1.43, "rev-vdW-DF2": 1.39, "PBE0-D3(BJ)": 1.49}], "agreement": {"margin": 0.1, "all methods": {"on_each_member's_sign": {"agree": 8, "disagree": 0}, "on_each_pair's_order": {"agree": 21, "disagree": 0, "too_close_to_tell": 7}}, "r²SCAN against r²SCAN+rVV10": {"on_each_member's_sign": {"agree": 8, "disagree": 0}, "on_each_pair's_order": {"agree": 23, "disagree": 0, "too_close_to_tell": 5}, "mean_difference": 0.0125, "mean_absolute_difference_as_percent_of_the_mean_size": 0.9, "mean_absolute_difference_in_changes_between_members_as_percent_of_their_mean_size": 3.4}, "rev-vdW-DF2 against r²SCAN+rVV10": {"on_each_member's_sign": {"agree": 8, "disagree": 0}, "on_each_pair's_order": {"agree": 22, "disagree": 0, "too_close_to_tell": 6}, "mean_difference": -0.0475, "mean_absolute_difference_as_percent_of_the_mean_size": 2.9, "mean_absolute_difference_in_changes_between_members_as_percent_of_their_mean_size": 8.7}, "PBE0-D3(BJ) against r²SCAN+rVV10": {"on_each_member's_sign": {"agree": 8, "disagree": 0}, "on_each_pair's_order": {"agree": 22, "disagree": 0, "too_close_to_tell": 6}, "mean_difference": 0.035, "mean_absolute_difference_as_percent_of_the_mean_size": 2.8, "mean_absolute_difference_in_changes_between_members_as_percent_of_their_mean_size": 13.6}}}, {"quantity": "a typical energy of reaction, in eV", "methods_and_checks": ["Plane-wave PAW DFT in VASP 6.6.1, at Γ, in periodic amorphous cells with no surface, which a learned potential quenched or annealed and DFT relaxed. The learned potential PET-MAD searched the bonds, and r²SCAN+rVV10 repeated a few. The other methods are single points at its structures. A molecule H–Y splits across a bond M–X, to give M–Y and X–H. It reacts, with no second one to help it, and energies have no zero-point term. A top is a path's highest saddle, and its barrier counts from the lowest minimum found before it, inside the film. A lowest value is among the few bonds that DFT repeated, and a typical one is a mean over about three near the potential's median. Energies over the free gas include the strain of making room in a cell of fixed volume, which a surface would spare, and which can outweigh the bonds' own energies in a dense film or for a large molecule. At a metal, Y usually ends among several cations, of which M is only one and needn't be the nearest, so a film's different bonds can give much the same products. In a silicate X may have no second Si, so that the reaction there cuts no bridge between two Si. These reactions missed our thin check against measurements: the lowest energies of reaction were about 1.1 eV (530%) too low, the measured ones lay between our lowest and typical ones, and one of three orders was wrong. In small molecules all four functionals put such tops about 0.2 eV (15%) under CCSD(T)'s, so their agreement doesn't bound the error. A typical value is also unsure by about 0.2 eV (11 to 27%), from the choice of bonds. In films with a metal, a harder search moved values by up to 0.4 eV (about half their size), and a large molecule's typical ones by far more."], "members": [{"member": "H₂", "note": "It's over 3 bonds. M and X stay bonded at 1 of them.", "r²SCAN+rVV10": 0.85, "r²SCAN": 0.95, "rev-vdW-DF2": 0.86, "PBE0-D3(BJ)": 0.8}, {"member": "NH₃", "note": "It's over 3 bonds.", "r²SCAN+rVV10": 0.1, "r²SCAN": 0.35, "rev-vdW-DF2": 0.2, "PBE0-D3(BJ)": 0.14}, {"member": "H₂O", "note": "It's over 3 bonds.", "r²SCAN+rVV10": -0.31, "r²SCAN": -0.1, "rev-vdW-DF2": -0.18, "PBE0-D3(BJ)": -0.17}, {"member": "CH₃OH", "note": "It's over 3 bonds. M and X stay bonded at 1 of them. A doubt at one of them: It isn't known whether the film goes back to what it was once the gas is taken away.", "r²SCAN+rVV10": -0.08, "r²SCAN": 0.33, "rev-vdW-DF2": 0.07, "PBE0-D3(BJ)": 0.08}, {"member": "HF", "note": "It's over 3 bonds. M and X stay bonded at 2 of them.", "r²SCAN+rVV10": -0.36, "r²SCAN": -0.21, "rev-vdW-DF2": -0.24, "PBE0-D3(BJ)": -0.21}, {"member": "H₂S", "note": "It's over 3 bonds. M and X stay bonded at 1 of them.", "r²SCAN+rVV10": 0.87, "r²SCAN": 1.21, "rev-vdW-DF2": 0.94, "PBE0-D3(BJ)": 0.85}, {"member": "HCl", "note": "It's over 3 bonds. M and X stay bonded at 1 of them.", "r²SCAN+rVV10": 0.44, "r²SCAN": 0.73, "rev-vdW-DF2": 0.54, "PBE0-D3(BJ)": 0.5}, {"member": "HBr", "note": "It's over 3 bonds. M and X stay bonded at 1 of them.", "r²SCAN+rVV10": 0.68, "r²SCAN": 1.02, "rev-vdW-DF2": 0.78, "PBE0-D3(BJ)": 0.7}], "agreement": {"margin": 0.1, "all methods": {"on_each_member's_sign": {"agree": 5, "disagree": 0, "too_close_to_tell": 3}, "on_each_pair's_order": {"agree": 24, "disagree": 0, "too_close_to_tell": 4}}, "r²SCAN against r²SCAN+rVV10": {"on_each_member's_sign": {"agree": 5, "disagree": 0, "too_close_to_tell": 3}, "on_each_pair's_order": {"agree": 24, "disagree": 0, "too_close_to_tell": 4}, "mean_difference": 0.261, "mean_absolute_difference_as_percent_of_the_mean_size": 56.6, "mean_absolute_difference_in_changes_between_members_as_percent_of_their_mean_size": 20.8}, "rev-vdW-DF2 against r²SCAN+rVV10": {"on_each_member's_sign": {"agree": 6, "disagree": 0, "too_close_to_tell": 2}, "on_each_pair's_order": {"agree": 25, "disagree": 0, "too_close_to_tell": 3}, "mean_difference": 0.0975, "mean_absolute_difference_as_percent_of_the_mean_size": 21.1, "mean_absolute_difference_in_changes_between_members_as_percent_of_their_mean_size": 7.9}, "PBE0-D3(BJ) against r²SCAN+rVV10": {"on_each_member's_sign": {"agree": 6, "disagree": 0, "too_close_to_tell": 2}, "on_each_pair's_order": {"agree": 24, "disagree": 0, "too_close_to_tell": 4}, "mean_difference": 0.0625, "mean_absolute_difference_as_percent_of_the_mean_size": 17.3, "mean_absolute_difference_in_changes_between_members_as_percent_of_their_mean_size": 15.9}}}]}